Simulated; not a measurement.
{"formula": "Tl2PbGeS4", "space_group": "P2_1/c", "property": "orbital make-up of the electronic states", "method": {"name": "r²SCAN+rVV10, with Löwdin's projections of the states", "program": "our DFT code", "known_error": "In our tests on 61 crystals, our DFT code and VASP agreed within 0.05 eV on a centre and 1 point on a share nine times in ten, but another choice of orbitals often changes a share by 10 to 60% of itself, and typically moves a centre by 0.1 eV, or by 0.3 for an early metal's d and 0.7 for a metal's p."}, "notes": ["Our DFT code projects the states on free atoms' orbitals, made orthogonal by Löwdin's method, and our own script averages over energy, so counts and shares are approximate.", "A shell's centre is the mean energy of the middle 80% of its filled states, over all its element's atoms, and its marks are the means around their 10% and 90% points. Its count includes its share of the bonds, so a formally empty shell has one too.", "Energies are from the valence-band top, and states are counted down to −17 eV. A shell may have gaps between its marks, so its centre is a mean and needn't be a level. Weight in a distant band can pull a mark far out, and the centre too.", "The shares of the highest filled and the lowest empty state are means over any states that are degenerate with them. Those within 0.3 eV can differ, since a flatter band nearby can outweigh that state.", "The rest of the states lies in shells that aren't named, such as most elements' outer s, or in no orbital, as between the atoms.", "These states are calculated without spin–orbit coupling, which would split Pb 6p and Tl 6p.", "The remaining notes are on the crystal's structure and ground state.", "The gap in r²SCAN+rVV10 is typically 20 to 30% too narrow, by our tests.", "With spin–orbit coupling a gap in r²SCAN+rVV10 is usually too narrow, so it needn't be nearer the real one than the gap without."], "caution": "The crystal's structure or ground state is in some doubt; see the notes after the results.", "structure": {"cell": {"a": 10.473, "b": 9.057, "c": 8.906, "beta": 94.06}, "sites": [["Tl", "4e", 0.0544, 0.1909, 0.0635], ["Tl", "4e", 0.2263, 0.6097, 0.9025], ["Pb", "4e", 0.4481, 0.1959, 0.1016], ["Ge", "4e", 0.26, 0.0267, 0.794], ["S", "4e", 0.0778, 0.534, 0.1758], ["S", "4e", 0.2665, 0.2262, 0.3188], ["S", "4e", 0.2939, 0.5616, 0.5255], ["S", "4e", 0.4228, 0.5325, 0.1596]], "relaxed_in": "r²SCAN+rVV10", "starting_structure": "a measured one from the Crystallography Open Database"}, "values": {"filled_shells": {"Tl 6s": {"electrons_per_atom": 1.9, "centre_eV": -4.05, "lower_mark_eV": -5.8, "upper_mark_eV": -0.7}, "Tl 6p": {"electrons_per_atom": 0.9, "centre_eV": null, "lower_mark_eV": null, "upper_mark_eV": -0.8}, "Pb 6s": {"electrons_per_atom": 1.9, "centre_eV": -6.73, "lower_mark_eV": -8.6, "upper_mark_eV": -1.1}, "Pb 6p": {"electrons_per_atom": 1.5, "centre_eV": null, "lower_mark_eV": null, "upper_mark_eV": -1.2}, "Ge 4s": {"electrons_per_atom": 1.2, "centre_eV": -9.89, "lower_mark_eV": -14.0, "upper_mark_eV": -6.3}, "Ge 4p": {"electrons_per_atom": 2.2, "centre_eV": null, "lower_mark_eV": null, "upper_mark_eV": -2.6}, "S 3p": {"electrons_per_atom": 4.6, "centre_eV": -2.08, "lower_mark_eV": -5.5, "upper_mark_eV": -0.5}}, "shares_within_0.3_eV_of_the_valence_band_top_percent": {"S 3p": 72, "Tl 6s": 15, "Pb 6s": 5, "Tl 6p": 4, "Pb 6p": 2, "the rest": 2}, "shares_within_0.3_eV_of_the_conduction_band_bottom_percent": {"Tl 6p": 35, "Pb 6p": 24, "S 3p": 16, "Ge 4s": 12, "Ge 4p": 2, "Tl 6s": 1, "Pb 6s": 1, "the rest": 9}, "shares_of_the_highest_filled_state_percent": {"S 3p": 74, "Tl 6s": 14, "Pb 6s": 7, "Tl 6p": 3, "Pb 6p": 1, "the rest": 1}, "shares_of_the_lowest_empty_state_percent": {"Tl 6p": 36, "Pb 6p": 28, "S 3p": 14, "Ge 4s": 10, "Ge 4p": 1, "the rest": 10}}, "ground_state": {"method": "r²SCAN+rVV10", "program": "our DFT code", "energy_above_hull_meV_per_atom": 0, "magnetic_order": "none"}, "notes_on_the_results": {"notes": ["Part of Tl 6p lies far down, among the s bands, which pull its lower mark down to −12.8 eV, and can pull its centre too, which comes out at −3.99 eV, so neither is given as a value.", "Part of Pb 6p lies far down, among the s bands, which pull its lower mark down to −12.1 eV, and can pull its centre too, which comes out at −3.54 eV, so neither is given as a value.", "Part of Ge 4p lies far down, among the s bands, which pull its lower mark down to −12.4 eV, and can pull its centre too, which comes out at −6.38 eV, so neither is given as a value.", "The remaining notes are on the crystal's structure and ground state.", "The ground state's band edges weren't searched for again with spin–orbit coupling, so its gap with that may be too wide."]}, "run_times": {"this_property": ["Our DFT code, r²SCAN+rVV10 single point with density of states (32 atoms, 3×3×3 k-mesh, 252-point k-mesh for the density of states): 2.4 min on 16 vCPUs (AMD EPYC)."]}}